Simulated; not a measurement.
{"formula": "MgAu6Sb", "space_group": "P4/mmm", "property": "plasma frequency and Fermi velocity", "method": {"name": "r²SCAN", "program": "The DFT code and BoltzTraP2 26.3.1", "known_error": "In our tests on 28 metals, its plasma frequencies missed the measured ones by 13% in the median and were mostly too high, most of all in the magnets Fe and FeSn, at 1.7 and 2.6 times the measured."}, "notes": ["BoltzTraP2 interpolated the bands from 2208 irreducible k-points. The sums over the Fermi surface are at 300 K, without spin–orbit coupling. The plasma frequency is Drude's, unscreened. All electrons are taken to have one mean free path λ, which isn't calculated. Correlations that make electrons heavier are left out."], "values": {"plasma_frequency_eV": 5.59, "rms_fermi_velocity_1e5_m_per_s": 8.31, "resistivity_times_mean_free_path_1e-16_ohm_m2": 14.0, "lowest_plasma_frequency_eV": 5.03, "highest_plasma_frequency_eV": 5.85, "resistivity_times_mean_free_path_along_best_axis_1e-16_ohm_m2": 12.9, "resistivity_times_mean_free_path_along_worst_axis_1e-16_ohm_m2": 16.7}, "structure": {"cell": {"a": 4.096, "c": 8.808}, "sites": [["Mg", "1a", 0, 0, 0], ["Au", "1c", 0.5, 0.5, 0], ["Au", "1d", 0.5, 0.5, 0.5], ["Au", "4i", 0, 0.5, 0.2313], ["Sb", "1b", 0, 0, 0.5]], "relaxed_in": "r²SCAN", "starting_structure": "a calculated one from the Alexandria database"}, "ground_state": {"method": "r²SCAN", "program": "dft", "energy_above_hull_meV_per_atom": 82, "magnetic_order": "none"}, "notes_on_the_results": {"notes": ["The plasma frequency is 5.85 eV in the ab plane and 5.03 along c, with a root mean square of 5.59. On their own k-mesh, these sums have 0.32 states per eV and atom at the Fermi level.", "The resistivity times λ is 12.9 × 10⁻¹⁶ Ω m² in the ab plane and 16.7 along c, with a harmonic mean of 14.0."]}, "run_times": {"this_property": ["r²SCAN single point with band energies, 2 runs (8 atoms, 294 k-points): 15 s (bands at 60 k-points) and 22 s (bands at 147 k-points) on 4 vCPUs (AMD EPYC).", "r²SCAN single point with band energies, 8 runs (8 atoms, 294 k-points): from 9 s (bands at 354 k-points) to 21 s (bands at 1,104 k-points) on 16 vCPUs (AMD EPYC), summing to 2.0 min.", "BoltzTraP2, band interpolation and Boltzmann transport, 5 runs (8 atoms): from 10 s (4 bands, 147 irreducible k-points) to 40 s (5 bands, 2,208 irreducible k-points) on 4 vCPUs (AMD EPYC), summing to 89 s.", "Together these used 41 vCPU-minutes."]}}